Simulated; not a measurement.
{"formula": "ScCuAl4", "space_group": "Cmcm", "property": "orbital make-up of the electronic states", "method": {"name": "r²SCAN, with Löwdin's projections of the states", "program": "our DFT code", "known_error": "In our tests on 61 crystals, our DFT code and VASP agreed within 0.05 eV on a centre and 1 point on a share nine times in ten, but another choice of orbitals often changes a share by 10 to 60% of itself, and typically moves a centre by 0.1 eV, or by 0.3 for an early metal's d and 0.7 for a metal's p."}, "notes": ["Our DFT code projects the states on free atoms' orbitals, made orthogonal by Löwdin's method, and our own script averages over energy, so counts and shares are approximate.", "A shell's centre is the mean energy of the middle 80% of its filled states, over all its element's atoms, and its marks are the means around their 10% and 90% points. Its count includes its share of the bonds, so a formally empty shell has one too.", "Energies are from the Fermi level, and states are counted down to −12 eV, or −17 for Sc 3d and Al 3p. A shell may have gaps between its marks, so its centre is a mean and needn't be a level. Weight in a distant band can pull a mark far out, and the centre too.", "Densities of states are of both spins, and are converged to about 5%, except beside narrow peaks and in dips. Those at the Fermi level are averaged over about 0.1 eV, so beside a steep edge they take in its tail.", "The rest of the states lies in shells that aren't named, such as most elements' outer s, or in no orbital, as between the atoms. Most metals' empty p shells aren't projected on, so their neighbours' counts and shares take in part of that weight.", "The d shell of Sc is wide enough to take in part of the neighbours' states, so its weight in the filled states and at the Fermi level can be too high."], "structure": {"cell": {"a": 3.954, "b": 15.028, "c": 6.631}, "sites": [["Sc", "4c", 0, 0.3837, 0.25], ["Cu", "4c", 0, 0.7328, 0.25], ["Al", "4a", 0, 0, 0], ["Al", "4c", 0, 0.5732, 0.25], ["Al", "8f", 0, 0.1821, 0.0528]], "relaxed_in": "r²SCAN", "starting_structure": "a calculated one from the Alexandria database"}, "values": {"filled_shells": {"Sc 3d": {"electrons_per_atom": 2.0, "centre_eV": -2.06, "lower_mark_eV": -5.5, "upper_mark_eV": -0.3}, "Cu 3d": {"electrons_per_atom": 9.7, "centre_eV": -4.73, "lower_mark_eV": -5.5, "upper_mark_eV": -3.7}, "Al 3p": {"electrons_per_atom": 2.3, "centre_eV": -3.97, "lower_mark_eV": -8.1, "upper_mark_eV": -1.1}}, "states_at_the_fermi_level_per_eV_per_atom": 0.35, "mean_states_per_eV_per_atom_in_ranges_from_the_fermi_level": {"−1.5 to 0 eV": 0.3, "−0.3 to 0 eV": 0.32, "0 to 0.3 eV": 0.37, "0 to 1.5 eV": 0.52}, "shares_at_the_fermi_level_percent": {"Al 3p": 41, "Sc 3d": 34, "Cu 3d": 3, "the rest": 21}, "states_at_the_fermi_level_per_eV_per_atom_of_its_element": {"Sc 3d": 0.72, "Cu 3d": 0.072, "Al 3p": 0.22}}, "ground_state": {"method": "r²SCAN", "program": "our DFT code", "energy_above_hull_meV_per_atom": 71, "magnetic_order": "none"}, "notes_on_the_results": {"notes": ["Within 1.5 eV of the Fermi level the density of states, per eV and atom and averaged over about 0.1 eV, is highest (0.68) at +1.40 eV. Within 1.5 eV of the Fermi level it is lowest (0.25) at −0.45 eV."]}, "run_times": {"this_property": ["Our DFT code, r²SCAN single point with density of states (12 atoms, 486 k-points, 2,890-point k-mesh for the density of states): 38 s on 16 vCPUs (AMD EPYC)."]}}